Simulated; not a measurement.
{"formula": "MgBi2", "space_group": "Cmcm", "property": "Bader charges", "method": {"name": "r²SCAN+rVV10, with Bader's analysis of the density", "program": "our DFT code", "known_error": "In our tests on over 100 crystals, our DFT code's and VASP's mean charges of an element differed by 0.01 e in the median, and by about 0.3 e at most, in perchlorates, where our DFT code's match a calculation with all the electrons."}, "notes": ["Sites are numbered by element in the order of the structure's list, and are given only where an element's atoms differ by 0.05 e or more.", "A Bader charge is not an oxidation state: in a salt it's usually smaller, and in an alloy it also counts how the atoms share the space.", "Our own script averages the atoms' charges, and gives any maximum of the density on a bond between two like atoms of a non-metal or metalloid to those atoms.", "Electrons between the atoms, as in an electride, count as an atom's unless the density has a maximum there.", "The values leave out spin–orbit coupling."], "caution": "The crystal's structure or ground state is in some doubt; see the notes after the results.", "structure": {"cell": {"a": 3.357, "b": 18.075, "c": 5.593}, "sites": [["Mg", "4c", 0, 0.2073, 0.25], ["Bi", "4c", 0, 0.5463, 0.25], ["Bi", "4c", 0, 0.8496, 0.25]], "relaxed_in": "r²SCAN+rVV10", "starting_structure": "a calculated one from the Materials Project"}, "values": {"mean_charges_e": {"Mg": 1.45, "Bi": -0.73}, "charges_of_unlike_sites_e": {"Bi1": -0.19, "Bi2": -1.26}, "mean_basin_volumes_Å3": {"Mg": 8.3, "Bi": 38.2}}, "ground_state": {"method": "r²SCAN+rVV10", "program": "our DFT code", "energy_above_hull_meV_per_atom": 153, "magnetic_order": "none"}, "notes_on_the_results": {"notes": ["The remaining notes are on the crystal's structure and ground state.", "The crystal's strongest bonds, judged by their lengths, formed layers before its relaxation, and now form a three-dimensional network.", "Another structure of this formula, one from the Materials Project in space group C2/m, lies 42 meV per atom below the crystal."]}, "run_times": {"this_property": ["Our DFT code, r²SCAN+rVV10 single point with Bader charges (6 atoms, 560 k-points): 34 s on 4 vCPUs (Intel Xeon)."]}}